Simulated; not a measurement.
{"formula": "LiInGeO4", "space_group": "Pnma", "property": "lattice thermal conductivity", "of": {"temperature_K": 600}, "method": {"name": "the phonons' Boltzmann equation with three-phonon, four-phonon and isotope scattering, and wave-like tunnelling between branches, on forces from r²SCAN", "program": "The DFT code, phono3py 4.13 and FourPhonon 1.3, with our own scripts for the force constants", "known_error": "In our tests near 300 K, some in PBEsol, crystals that were too anharmonic for this method or had imaginary modes came out at 0.3 to 4 times the measured value."}, "notes": ["The crystal is taken as perfectly ordered, and any mixing of its elements on one kind of site, as in a solid solution, would usually lower the conductivity, and greatly if their masses differ widely.", "An element's sites are numbered in the order in which the structure lists them.", "Wavevectors q are in the reciprocal axes of the conventional cell.", "The remaining notes are on the crystal's structure and ground state.", "The gap in r²SCAN is typically 20 to 30% too narrow, by our tests."], "caution": "Some of these results are doubtful; see the notes after them.", "values": {"conductivity_W_per_m_K": null}, "structure": {"cell": {"a": 10.738, "b": 6.088, "c": 4.999}, "sites": [["Li", "4a", 0, 0, 0], ["In", "4c", 0.2282, 0.25, 0.4912], ["Ge", "4c", 0.4135, 0.25, 0.9395], ["O", "4c", 0.0599, 0.25, 0.712], ["O", "4c", 0.4064, 0.25, 0.2847], ["O", "8d", 0.166, 0.5317, 0.2721]], "relaxed_in": "r²SCAN", "starting_structure": "a calculated one from the Materials Project"}, "ground_state": {"method": "r²SCAN", "program": "dft", "energy_above_hull_meV_per_atom": 0, "magnetic_order": "none"}, "notes_on_the_results": {"notes": ["The conductivity isn't settled, since at 600 K the calculated widths of its phonons are on average 15.5% of their frequencies, counting none as over 100%, and we trust this perturbation theory only up to 8%. Without four-phonon scattering, whose calculated rates are unsure once they are so high, the mean width would be 7.5%. The fitted force constants give no imaginary phonon.", "The solution itself came to 1.80 W/(m K), as a mean over directions. That and the figures below may be far off, and count as no values. In our tests, crystals that were too anharmonic mostly came out at 0.4 to 0.9 times their measured conductivities, but CuI at 4 times. The force constants were fitted to the forces in 50 randomly displaced supercells, with Born charges found by perturbation theory with r²SCAN.", "By direction, the solution came to 1.48 W/(m K) along a, 2.09 along b and 1.82 along c.", "The heat capacity is 3.26 MJ/(m³ K). In displacements as large as classical thermal motion's, the cubic forces are 22% of the harmonic ones. The strongest bonds set that figure, which says little of a loosely held atom. Over all the modes, most of which carry little heat, the phonons' widths are on average 15.5% of their frequencies, and would be 7.5% without four-phonon scattering. Four-phonon collisions make 21% of the scattering of those that carry the heat.", "Half of the heat is carried by phonons below 53 cm⁻¹, and nine tenths below 197, in a spectrum that reaches 850 and whose widest gap runs from 581 to 647. Half is carried by free paths of over 12 nm, in modes that hold 0.47% of the heat capacity. Half is carried by phonons that are faster than 3.0 km/s, and half by those that live longer than 4.0 ps. These medians follow whichever modes still carry the heat, so more scattering can raise them.", "By frequency, in steps of 100 cm⁻¹ from zero, the shares of the heat are 83, 7, 1, 1, 1, 1 and 3%, with 2% above 700. By branch, counted from the lowest at each wavevector, the first 6 carry 23, 41, 10, 5, 5 and 1%, and the other 78 together 15%.", "These are the 8 modes with the largest shares of the heat on this mesh of 189 wavevectors, each with its number of equivalent wavevectors, its frequency, speed and lifetime, and their joint share: branch 2 at q = (0, 1/7, 1/9), ×4, 39 cm⁻¹, 3.5 km/s, 22 ps, 8.5%; branch 2 at q = (1/3, 0, 1/9), ×4, 43 cm⁻¹, 3.2 km/s, 10 ps, 4.4%; branch 2 at q = (1/3, 1/7, 1/9), ×8, 50 cm⁻¹, 3.1 km/s, 6.4 ps, 4.0%; branch 2 at q = (0, 1/7, 0), ×2, 25 cm⁻¹, 3.2 km/s, 21 ps, 3.8%; branch 1 at q = (1/3, 1/7, 1/9), ×8, 48 cm⁻¹, 3.1 km/s, 5.0 ps, 3.2%; branch 2 at q = (0, 0, 1/9), ×2, 24 cm⁻¹, 3.1 km/s, 18 ps, 3.0%; branch 2 at q = (1/3, 1/7, 0), ×4, 42 cm⁻¹, 3.0 km/s, 7.3 ps, 2.6%; branch 3 at q = (0, 1/7, 0), ×2, 46 cm⁻¹, 5.6 km/s, 4.6 ps, 2.6%. The modes nearest Γ also stand for the longer waves that the mesh misses, so their shares, and those of the lowest frequencies, depend on the mesh. The four-phonon rates are sampled at random, so the lifetime and share of a mode that is scattered mostly that way can be far off.", "It would be 22% higher without four-phonon scattering, the same with one isotope of each element, and the same by relaxation times. Tunnelling between modes gives 33% of it, or 0.60 W/(m K), which is left out of the shares of the heat above. Our own correction for the longest sound waves, which phono3py's mesh samples poorly, gives 12% of the conductivity. In grains of 100 nm, whose walls scatter every phonon, it is 1.59 W/(m K), or 88% as much. That includes 0.60 W/(m K) of tunnelling, which was calculated again with the walls' scattering added to the modes' widths. Of the heat in those grains, tunnelling aside, half is carried below 61 cm⁻¹ and nine tenths below 311, and the lowest three branches carry 69%. With tunnelling, the conductivity within such a grain is 1.36 W/(m K) along a, 1.84 along b and 1.57 along c. Tunnelling isn't calculated again for the mean values without four-phonon scattering and with one isotope of each element, but is held at 0.60 W/(m K).", "By the fitted force constants, the lowest optical mode at Γ is 77 cm⁻¹, moving the atoms mostly along c, with 62% of its kinetic energy on In, 19% on O (14% on O3) and 18% on Ge; and the lowest mode of the waves that double the cell, at q = (1/2, 0, 0), is 47 cm⁻¹, moving the atoms mostly along b, with 45% of its kinetic energy on In, 28% on Ge and 23% on O (13% on O3). A mode can be low because its atoms are heavy, so these shares needn't show which atom is held most loosely.", "At 600 K its phonons are strongly damped. Heat then also shifts their frequencies, which is left out, and can change the value by a third or more.", "A separate calculation of its harmonic spectrum, by frozen waves, found no imaginary mode at its own wavevectors."]}, "run_times": {"this_property": ["Drawing of randomly displaced supercells: 2 s on 4 vCPUs (Intel Xeon).", "r²SCAN single point, 46 runs: from 7 s (112 atoms, 2 k-points) to 35 s (140 atoms, 6 k-points) on 16 vCPUs (AMD EPYC), summing to 10 min.", "r²SCAN single point, 8 runs: from 19 s to 22 s (both of those: 84 atoms, 2 k-points) on 4 vCPUs (AMD EPYC), summing to 2.6 min.", "r²SCAN DFPT permittivity and Born charges with their ground state (28 atoms, 36 k-points, further k-points of its own for the field's response): 25 s on 16 vCPUs (AMD EPYC).", "phono3py and FourPhonon, phonon Boltzmann transport with three-phonon scattering and randomly sampled four-phonon processes, after a fit of force constants to given forces (28 atoms, 189 three-phonon q-points): 7.3 min on 16 vCPUs (AMD EPYC).", "Together these used 5.0 vCPU-hours."]}}